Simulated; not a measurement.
{"compound": "Rh2(C8H10F3N2)4", "formula": "C32H40F12N8Rh2", "g_per_mol": 970.5, "ligands_with_charges_guessed_from_their_bond_lengths": {"C8H10F3N2": "CC(C)(C)c1cc(C(F)(F)F)[n-]n1, bound by 2 N to 2 metal atoms"}, "crystal": "The start is a measured structure (at 153 K, McCarty et al., 2012, doi:10.1039/c1dt11649e; COD 7017911). Some of its sites were disordered, and only one of each was kept. As it's used here, it's in I4_1/a and is made of molecules, with 2 C32H40F12N8Rh2 in a primitive cell.", "method": "Plane-wave PAW DFT in VASP 6.6.1, at 520 eV, without spin–orbit coupling. rev-vdW-DF2 relaxed the crystal, with its cell and in its starting symmetry unless a mode at Γ proved clearly unstable, and the free molecule. r²SCAN-D4, r²SCAN+rVV10 and, in all but the dearest crystals, PBE0-D4 are single points on those structures. The compound is taken to stay this crystal and to evaporate whole: melting, other crystal forms, the loss of a ligand and decomposition weren't calculated, so a value doesn't show that it can be sublimed. Each molecule is in a cube that keeps it over 9 Å from its images, with a dipole correction. The crystal's k-mesh is 2×1×1 for its energies, in a primitive cell of 10.2×14.5×14.5 Å, and repeats over at least 10.5 Å for its relaxation. PBE0's exact exchange is cut off at 7 Å in both phases. No other size of molecule was tried in the vapour. Its vibrations weren't calculated, so it has no vapour pressure, and the crystal's stability is untested.", "known_errors": ["In a check against measurements, rev-vdW-DF2 met our marks for enthalpies and temperatures, but missed our mark for changes between like compounds. They're mostly halides, carbonyls, cyclopentadienyls and β-diketonates, with no amide or alkoxide. Some vibrations, single points and gases' shapes were redone after its first scores.", "On 69 measured crystals the enthalpy's mean error was 13% in rev-vdW-DF2, 13% in r²SCAN-D4, 19% in r²SCAN+rVV10 and 11% in PBE0-D4, with biases of +8%, +3%, +17% and +3%. Part of that is the measurements', as two of one compound differ by 13% on average, in the 39 that have several. In rev-vdW-DF2 the change between 92 like pairs was off by 14 kJ/mol (81% of its mean size), with the right sign in 40 of the 53 changes of 10 kJ/mol or more.", "On 29, the kelvins at which a measured pressure is reached were off by 8%, 12%, 8% and 12%, in that order of methods, and the pressures by a mean 1.0, 1.6, 1.0 and 1.7 powers of ten. For the 16 metal-organics, hypothetical packings included, log10 of the calculated pressure over the measured one averaged +1.2, +1.9, +0.1 and +2.4, and 9 M(acac)3's entropies of sublimation were 12 to 20% too high, which r²SCAN+rVV10's high enthalpies offset.", "Hypothetical packings were off by 24% in 25 enthalpies and 15% in 6 temperatures, in rev-vdW-DF2. The worst temperature, ZrBr4's, was off by -44%.", "A second DFT program, our DFT code, repeated 44 early crystals' static energies on the same structures. It differed by a mean 1.5% in r²SCAN+rVV10, but was always lower in rev-vdW-DF2: by 4 to 7% for compounds with carbon, and by up to 18% for halides.", "In small crystals, 680 eV (six tested) or finer grids (five) moved the static energies by 0.6% at most. Another 3 Å on the least vacuum and the mesh's least repeat (eleven) moved them by up to 0.3%, or 2% in SbI3. A larger cell for the vibrations moved six crystals' entropies by up to 1.6%, and their lowest optical modes by up to 7%, but in 39 whose first cell had forces of over 0.04 eV/Å it moved the entropy by up to 6%, and in 17 of those a low mode by 10 to 58%. ", "For a random 30 early molecules of over 35 atoms, a longer search of the gas's shapes, from another seed, gained at most 0.6 kJ/mol (0.3% of the static energy). "], "spin": {"net_unpaired_electrons": "0", "about": "The lowest that was found in r²SCAN, for the molecule in its starting shape. It's held in both phases, with the crystal's molecules parallel. The others may differ in a metal's own spin, and so needn't be a ladder of couplings. The monomer's spin was chosen separately.", "others_in_kJ_per_mol_above_it": {"2": 131, "4": 336, "6": 585}}, "sublimation": [{"change": "Rh2(C8H10F3N2)4, crystal → Rh2(C8H10F3N2)4, gas", "static_energy_kJ_per_mol": {"rev-vdW-DF2": 185.2, "r²SCAN-D4": 165.9, "r²SCAN+rVV10": 199.2, "PBE0-D4": 154.7, "range": "44.5 kJ/mol, 25% of their mean size"}, "enthalpy_at_298_K_kJ_per_mol_guessed_as_2RT_less": {"rev-vdW-DF2": 180.2, "r²SCAN-D4": 160.9, "r²SCAN+rVV10": 194.2, "PBE0-D4": 149.8, "range": "44.4 kJ/mol, 26% of their mean size"}}, {"change": "1/2 Rh2(C8H10F3N2)4, crystal → RhC16F6H20N4 (the monomer), gas", "static_energy_kJ_per_mol": {"rev-vdW-DF2": 354.8, "r²SCAN-D4": 345.8, "r²SCAN+rVV10": 367.7, "PBE0-D4": 338.5, "range": "29.2 kJ/mol, 8% of their mean size"}, "enthalpy_at_298_K_kJ_per_mol_guessed_as_2RT_less": {"rev-vdW-DF2": 349.8, "r²SCAN-D4": 340.8, "r²SCAN+rVV10": 362.8, "PBE0-D4": 333.5, "range": "29.3 kJ/mol, 8% of their mean size"}}], "parts_of_the_first_static_energy_kJ_per_mol": {"parting_the_rigid_molecules_in_rev-vdW-DF2": 190.2, "their_relaxing_in_the_gas_in_rev-vdW-DF2": -5.1, "the_D4_term_of_r²SCAN-D4": 117.2, "the_D4_term_of_PBE0-D4": 177.0}, "in_rev-vdW-DF2": {"mean_bonds_Å": {"measured": {"Rh–N": 2.048, "Rh to Rh (bridged, and perhaps no bond)": 2.308}, "relaxed_crystal": {"Rh–N": 2.048, "Rh to Rh (bridged, and perhaps no bond)": 2.319}, "gas": {"Rh–N": 2.047, "Rh to Rh (bridged, and perhaps no bond)": 2.318}}, "crystal": {"density_g_per_cm3": 1.726, "short_contacts_between_molecules_Å": {"F···H": 2.39, "F···C": 3.14, "C···H": 2.98}, "space_group": "I4_1/a", "hall_symbol": "I 4bw -1bw", "cell_Å_and_degrees": [19.165, 19.165, 10.168, 90.0, 90.0, 90.0], "fractional_sites": "Rh 0.0000 0.0000 0.8860; F 0.9491 0.1986 0.7035; F 0.8374 0.2066 0.7500; F 0.8821 0.1066 0.6836; N 0.9462 0.0898 0.9360; N 0.9110 0.9479 0.9298; C 0.8195 0.8837 0.9870; C 0.9068 0.1453 0.9007; C 0.8571 0.9111 0.8804; C 0.8943 0.1639 0.7614; C 0.8236 0.8318 0.6972; C 0.9073 0.9291 0.6544; C 0.7811 0.9560 0.7024; C 0.8428 0.9071 0.7345; H 0.7727 0.8518 0.9843; H 0.8119 0.8288 0.5914; H 0.8671 0.7959 0.7182; H 0.7772 0.8136 0.7514; H 0.8951 0.9272 0.5487; H 0.9230 0.9834 0.6770; H 0.9516 0.8938 0.6727; H 0.7705 0.9555 0.5958; H 0.7332 0.9393 0.7539; H 0.7926 0.0100 0.7318"}, "gas": {"Rh2(C8H10F3N2)4": {"search": "The learned potential OrbMol-v2 relaxed 32 shaken starts, with any groups turned, and no other isomer tried. DFT relaxed the shape that it has in the crystal's start, and the potential's lowest. The first ended lower, by 1.1 kJ/mol.", "ligand_atoms_at_bonding_distance": "Rh has 4 N (×2)", "dipole_D": 0.0, "structure_Å": "Rh 0.122 -1.140 -0.168; Rh -0.122 1.140 0.168; F -3.355 -3.515 1.099; F -2.919 -3.523 3.249; F -1.285 -3.754 1.785; F 3.977 -2.279 -1.951; F 3.487 -1.765 -4.027; F 1.983 -2.738 -2.739; F 1.279 2.527 4.098; F 3.422 2.565 3.633; F 1.950 3.248 2.139; F -1.901 3.266 -3.246; F -3.990 2.723 -2.855; F -2.647 3.243 -1.184; N -1.404 -1.003 1.206; N 1.544 -0.303 -1.398; N 1.262 0.577 1.583; N -1.402 0.729 -1.391; N 1.396 -0.765 1.376; N -1.248 -0.614 -1.579; N -1.538 0.342 1.394; N 1.390 1.037 -1.191; C 2.817 -0.216 2.995; C -2.801 0.065 -3.017; C -2.986 -0.648 2.760; C 2.970 0.800 -2.738; C -2.277 -1.611 2.036; C 2.499 -0.455 -2.339; C 2.125 0.919 2.562; C -2.347 1.148 -2.258; C 2.324 -1.273 2.212; C -2.075 -1.045 -2.553; C -2.485 0.589 2.323; C 2.236 1.729 -1.982; C -2.452 -3.084 2.046; C 2.976 -1.793 -2.763; C 2.197 2.300 3.097; C -2.721 2.577 -2.380; C 4.162 -2.939 2.423; C 2.179 -3.462 0.987; C 1.916 -3.357 3.486; C -3.532 -2.926 -3.286; C -1.441 -3.412 -1.998; C -1.282 -2.547 -4.355; C -3.124 2.074 4.216; C -1.841 3.017 2.284; C -4.233 2.306 1.964; C 2.494 3.791 -3.353; C 1.103 3.856 -1.273; C 3.599 3.597 -1.096; C 2.643 -2.750 2.267; C -2.082 -2.477 -3.036; C -2.909 1.991 2.694; C 2.348 3.235 -1.925; H 3.573 -0.256 3.773; H -3.555 0.092 -3.797; H -3.757 -0.834 3.500; H 3.740 0.998 -3.476; H 4.403 -4.013 2.475; H 4.704 -2.503 1.570; H 4.534 -2.467 3.346; H 2.403 -4.538 1.057; H 1.086 -3.370 0.849; H 2.691 -3.064 0.099; H 2.129 -4.435 3.556; H 2.246 -2.877 4.420; H 0.827 -3.225 3.398; H -3.546 -3.966 -3.648; H -4.126 -2.874 -2.361; H -4.022 -2.299 -4.046; H -1.439 -4.445 -2.378; H -0.387 -3.138 -1.806; H -1.997 -3.399 -1.049; H -1.268 -3.581 -4.735; H -1.733 -1.901 -5.123; H -0.242 -2.223 -4.200; H -3.444 3.091 4.494; H -2.195 1.842 4.758; H -3.904 1.373 4.550; H -2.179 4.032 2.546; H -1.672 3.007 1.191; H -0.888 2.832 2.799; H -4.571 3.324 2.216; H -5.022 1.597 2.257; H -4.103 2.245 0.873; H 2.587 4.888 -3.321; H 1.618 3.535 -3.968; H 3.392 3.393 -3.849; H 1.214 4.951 -1.224; H 0.973 3.501 -0.234; H 0.194 3.632 -1.848; H 3.710 4.692 -1.037; H 3.518 3.203 -0.072; H 4.509 3.181 -1.555"}, "RhC16F6H20N4 (the monomer)": {"search": "The learned potential OrbMol-v2 relaxed 40 shaken starts, with its groups turned and its ligands swung about the metal. DFT relaxed the shape that it has in the crystal's start, and the potential's lowest. The second ended lower, by 19.5 kJ/mol. A longer search with the potential, from another seed, then proposed a form. DFT relaxed that, which lowered it by 0.4 kJ/mol.", "net_unpaired_electrons": 1, "ligand_atoms_at_bonding_distance": "Rh has 2 N", "dipole_D_in_r²SCAN": 0.07, "structure_Å": "Rh -0.012 -0.010 -0.006; F 3.747 -2.159 -3.841; F 3.997 -4.105 -2.846; F 2.150 -3.655 -3.955; F -3.828 2.239 3.793; F -2.080 3.542 4.013; F -3.829 4.233 2.867; N 1.552 -1.633 -1.923; N -1.542 1.630 1.920; N 1.243 -1.365 -0.633; N -1.258 1.350 0.627; C 2.817 -2.939 -0.528; C -2.809 2.947 0.537; C 2.494 -2.579 -1.863; C -2.470 2.590 1.869; C 1.994 -2.139 0.239; C -2.008 2.131 -0.238; C 3.089 -3.118 -3.121; C -3.042 3.145 3.131; C 1.000 -3.246 2.235; C 0.948 -0.744 1.989; C 3.121 -1.899 2.459; C -1.058 3.235 -2.258; C -3.168 1.866 -2.439; C -0.976 0.734 -1.997; C 1.774 -2.015 1.723; C -1.811 1.999 -1.725; H 3.546 -3.673 -0.203; H -3.529 3.693 0.218; H 0.032 -3.344 1.719; H 1.575 -4.166 2.055; H 0.812 -3.161 3.317; H 0.678 -0.601 3.047; H 1.487 0.177 1.690; H -0.128 -0.891 1.572; H 2.958 -1.794 3.543; H 3.732 -2.799 2.294; H 3.692 -1.028 2.104; H -1.639 4.150 -2.072; H -0.082 3.346 -1.760; H -0.889 3.146 -3.343; H -3.022 1.757 -3.525; H -3.725 0.991 -2.070; H -3.785 2.760 -2.268; H 0.100 0.886 -1.586; H -1.506 -0.190 -1.692; H -0.716 0.592 -3.057"}}}, "run_times": ["r²SCAN single point on a molecule, to choose its spin, in VASP, 5 runs (94 atoms): 168 to 391 s each on 32 vCPUs (AMD EPYC, Intel Xeon).", "rev-vdW-DF2 relaxation of a crystal and its cell in VASP (188 atoms): 2,671 s on 16 vCPUs (Intel Xeon).", "single points on a crystal, up to r²SCAN+rVV10, in VASP (188 atoms): 1,041 s on 16 vCPUs (AMD EPYC).", "single points on a crystal, up to PBE0, in VASP (188 atoms): 5,545 s on 16 vCPUs (AMD EPYC).", "rev-vdW-DF2 single point on a molecule in its crystal's shape, in VASP (94 atoms): 229 s on 32 vCPUs (AMD EPYC).", "a search of a molecule's shapes, with the learned potential OrbMol-v2, 7 runs (47 to 94 atoms): 55 to 446 s each on 8 vCPUs (Intel Xeon).", "rev-vdW-DF2 relaxation of a molecule in VASP, 2 runs (94 atoms): 1,713 to 3,028 s each on 32 vCPUs (AMD EPYC).", "single points on a molecule, up to r²SCAN+rVV10, in VASP (94 atoms): 965 s on 32 vCPUs (AMD EPYC).", "single points on a molecule, up to PBE0, in VASP (94 atoms): 1,236 s on 32 vCPUs (AMD EPYC).", "r²SCAN single point on a molecule, to choose its spin, in VASP, 2 runs (47 atoms): 208 to 254 s each on 16 vCPUs (AMD EPYC).", "rev-vdW-DF2 relaxation of a molecule in VASP, 7 runs (47 atoms): 3,871 to 11,288 s each on 16 vCPUs (AMD EPYC, Intel Xeon).", "single points on a molecule, up to r²SCAN+rVV10, in VASP, 2 runs (47 atoms): 908 to 5,536 s each on 16 vCPUs (AMD EPYC).", "single points on a molecule, up to PBE0, in VASP (47 atoms): 662 s on 16 vCPUs (AMD EPYC)."]}